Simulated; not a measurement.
{"formula": "CuGaTe2", "space_group": "I-42d", "property": "the gap and the moments in a hybrid functional", "method": {"name": "a hybrid functional, starting from the crystal as relaxed in r²SCAN+rVV10", "program": "dft", "settings": {"hybrid": "PBE0"}, "run_in": "PBE0", "as_run": ["The DFT code calculated the crystal as relaxed in r²SCAN+rVV10, with no atom moved, in PBE0, which has 25% exact exchange at every range, with the rest of exchange and correlation from PBE."], "in_general": "Bands and any moments are made self-consistent in the hybrid from the ground state's magnetic order, with atoms held and without spin–orbit coupling. The less a crystal screens, the more exact exchange it needs. In our tests against 125 nonmagnetic solids' measured gaps, HSE06 was mostly nearer where PBE0 gave under 5 eV, which averaged 0.5 too wide. PBE0 was nearer above. Beyond 6.5 eV both fell short. The DFT code gives the levels and the moments, and our own scripts find the band edges among them.", "caveats": ["Spin–orbit coupling, which is left out, may narrow this gap. In our tests on 257 tellurides, pooled over methods from PBE and r²SCAN to hybrids and G₀W₀, it took 0.2 eV off the gap in the median, and up to 0.6."]}, "notes": ["The DFT code calculated the crystal as relaxed in r²SCAN+rVV10, with no atom moved, in PBE0, which has 25% exact exchange at every range, with the rest of exchange and correlation from PBE."], "structure": {"cell": {"a": 6.002, "c": 11.954}, "sites": [["Cu", "4a", 0, 0, 0], ["Ga", "4b", 0, 0, 0.5], ["Te", "8d", 0.2382, 0.25, 0.125]], "relaxed_in": "r²SCAN+rVV10", "starting_structure": "a calculated one from the Materials Project"}, "values": {"band_gap_by_PBE0_in_eV": 1.99}, "notes_on_the_results": {"notes": ["Band gap (PBE0): 1.99 eV, direct, at Γ. Spin–orbit coupling, which is left out, may narrow this gap. In our tests on 257 tellurides, pooled over methods from PBE and r²SCAN to hybrids and G₀W₀, it took 0.2 eV off the gap in the median, and up to 0.6. r²SCAN+rVV10's own gap is 0.78 eV, and direct."]}, "run_times": {"this_calculation": ["PBE0 single point (8 atoms, 75 k-points): 22 s on 16 vCPUs (AMD EPYC).", "PBE0 single point with band energies (8 atoms, 75 k-points, bands at 3 k-points): 62 s on 16 vCPUs (AMD EPYC).", "Together these used 22 vCPU-minutes."]}}